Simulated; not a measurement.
{"formula": "GaVF4", "space_group": "C2/c", "property": "electric field gradients and quadrupole couplings", "method": {"name": "r²SCAN+U (U = 1 eV on V)", "program": "dft", "known_error": "In our tests on 74 crystals, none a known magnet or with a U, 83 quadrupole couplings lay typically 10% from the measured ones, but small ones can be far off, and in four salts with nearly degenerate d orbitals Fe's Mössbauer splittings were mostly 1.6 to 3 times too large."}, "notes": ["The gradients are for atoms at rest. Vzz is the tensor's principal value of largest size. A coupling is the size of eQVzz/h, for the isotope's tabulated quadrupole moment Q (Stone, IAEA, INDC(NDS)-0833, 2021). A site's number counts its element's sites in the structure's order.", "The gradients are those of the magnetic state, whose order, uneven filling of the orbitals or slight distortion can give a site a gradient or an asymmetry that the structure's symmetry forbids. Where it makes a site's atoms differ, the largest is given. An NQR line leaves out the hyperfine field of that order, which would split it.", "The remaining notes are on the crystal's structure and ground state.", "In our tests on five chlorides and bromides, the gap in r²SCAN with a U was up to 1.5 eV too narrow. We have tested no fluoride, whose gap may be several eV too narrow.", "r²SCAN+U can choose the wrong magnetic order, or give one to a crystal that really has none."], "caution": "Some of these results are doubtful; see the notes after them.", "values": {"sites": {"Ga": {"Vzz_1e21_V_per_m2": -4.53, "asymmetry": 0.42, "Vzz_axis": "along b", "isotope": "69Ga", "quadrupole_coupling_size_MHz": 18.7, "highest_NQR_line_MHz": 9.64}, "V": {"Vzz_1e21_V_per_m2": -8.02, "asymmetry": 0.22, "isotope": "51V", "quadrupole_coupling_size_MHz": 10.1, "highest_NQR_line_MHz": 2.15}, "F1": {"Vzz_1e21_V_per_m2": 7.7, "asymmetry": 0.83}, "F2": {"Vzz_1e21_V_per_m2": 9.01, "asymmetry": 0.27}}}, "structure": {"cell": {"a": 12.701, "b": 4.925, "c": 5.533, "beta": 106.62}, "sites": [["Ga", "4e", 0, 0.2427, 0.25], ["V", "4c", 0.25, 0.25, 0], ["F", "8f", 0.1053, 0.0995, 0.938], ["F", "8f", 0.206, 0.4458, 0.6677]], "relaxed_in": "r²SCAN+U (U = 1 eV on V)", "starting_structure": "a calculated one from the Alexandria database"}, "ground_state": {"method": "r²SCAN+U", "program": "dft", "energy_above_hull_meV_per_atom": 111, "magnetic_order": "ferromagnetic", "kind_of_order_is_decided_in_this_method": false}, "notes_on_the_results": {"notes": ["By Löwdin's projections, Ga's p orbital along the axis of Vzz holds 0.31 electrons, and the two across it 0.20 each on average. These counts move charge from anions to cations, so they compare only between sites with like neighbours, and to about 0.03 electron. In our tests an imbalance of under 0.2 electron followed the gradient poorly.", "Where the asymmetry is near 1, Vzz's sign and axis say little.", "The remaining notes are on the crystal's structure and ground state.", "The magnetic order is undecided, since the lowest states are too close to rank with confidence.", "The gap depends on the order: in r²SCAN+U and on the same k-points, another state, with opposed spins and no net moment, has a gap that is 0.07 eV wider.", "The electrons with a U may settle in several states, and this is the lowest that a search found in this cell."]}, "run_times": {"this_property": ["r²SCAN+U single point with electric field gradients (12 atoms, 240 k-points, spin-polarised): 21 s on 16 vCPUs (AMD EPYC).", "r²SCAN+U single point (12 atoms, 240 k-points, spin-polarised): 20 s on 16 vCPUs (AMD EPYC).", "Together these used 11 vCPU-minutes."]}}